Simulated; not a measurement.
{"title": "Fe dissolved in Nb₄N₃", "series": ["Fe in conducting nitrides, between the sites", "Fe in conducting nitrides, on a metal's site", "Fe in conducting nitrides, on a non-metal's site", "Guests in Nb₄N₃, between the sites", "Guests in Nb₄N₃, on the N site", "Guests in Nb₄N₃, on the Nb site"], "method": "Plane-wave PAW DFT in our DFT code, in a neutral periodic cell of the ideal crystal, of fixed size, at 0 K, with no zero-point energy or spin–orbit coupling. The learned potential PET-OMat-S 1.0 proposed starting structures, and gives none of the values. r²SCAN relaxed them with quicker settings: a 2×2×2 k-mesh, a smearing of 0.2 eV, coarser grids, larger cores for a host's late metals, and plane waves that fade out around 390 eV. r²SCAN's energies are single points at those structures, on a 6×6×6 mesh (interpolated from a coarser one) with that cutoff at 510 eV and a search for lower electronic and magnetic states, and are extrapolated from a smearing of 0.1 eV to none. PBEsol, RPBE and optB86b-vdW gave single points on the coarse mesh, with spin only where r²SCAN has moments and with those structures stretched to each one's own lattice, and take r²SCAN's correction for the mesh.", "definitions": "A solution energy is that of putting one guest atom in the crystal, and is positive where that costs energy. The guest comes from body-centred cubic Fe, whose atoms' moments, in μB, are 2.6 in r²SCAN, 2.1 in PBEsol, 2.2 in RPBE and 2.1 in optB86b-vdW. A removed host atom goes to a reservoir at either of two limits. Each is where the host meets that pure element (body-centred cubic Nb; N₂ gas) or, if that comes first, where the other element's vacancies cost nothing. Each method has its own limits, which are named as in r²SCAN. These are outer bounds, which ignore antisites, the host's other compounds and any that the guest would form. A relaxation volume is by how much the defect would swell the crystal at a fixed shape (which the bulk modulus also assumes), from the cell's pressure. The strain energy is roughly what that swelling would take off the solution energy, and hasn't been taken off. A route's highest saddle includes the making of any vacancy, and so is its activation energy in equilibrium, along its easiest direction. Routes and sites that aren't listed aren't compared, and may be lower.", "known_errors": "These solution energies haven't been checked against measurements. Interstitials' barriers in compounds haven't been checked against measurements. In compounds, activation energies were on average 51% off the measured ones, and 9 of 10 were too high. That misses our mark for the values. In tests, a final mesh 1.6 times as dense moved 9 solution energies by 0.03 eV on average (0.9% of their size, and 0.06 eV at most). Cells of twice the size moved 15 solution energies by 0.05 eV on average (1.4% of their size, and 0.19 eV at most). VASP in our DFT code's place moved 9 solution energies by 0.01 eV on average (0.3% of their size, and 0.03 eV at most).", "host": {"name": "Nb₄N₃", "structure": "Nb₄N₃ type, which is rock salt with ordered vacancies on a quarter of the nitrogen sites", "space_group": "I4/mmm (139)", "r²SCAN lattice constants, Å": [4.396, 4.396, 8.615], "r²SCAN bulk modulus, GPa": 299, "supercell": "112 sites, at least 12.31 Å from their images", "formation energy, eV per atom": {"r²SCAN": -1.13, "PBEsol": -1.17, "RPBE": -0.84, "optB86b-vdW": -1.16}, "r²SCAN mean Bader charges, e": {"Nb": 1.36, "N": -1.82}, "r²SCAN chemical potentials, in eV from the pure elements'": {"Nb-rich (where N vacancies cost nothing)": {"Nb": -0.1, "N": -2.51}, "N-rich (where Nb vacancies cost nothing)": {"Nb": -1.73, "N": -0.34}}}, "sites": {"on the Nb site": {"solution energy, eV": {"against pure Nb": {"r²SCAN": 1.97, "PBEsol": 2.39, "RPBE": 1.95, "optB86b-vdW": 2.23}, "Nb-rich (where N vacancies cost nothing)": {"r²SCAN": 1.87, "PBEsol": 2.37, "RPBE": 1.87, "optB86b-vdW": 2.22}, "N-rich (where Nb vacancies cost nothing)": {"r²SCAN": 0.24, "PBEsol": 0.34, "RPBE": 0.5, "optB86b-vdW": 0.2}}, "agreement": "r²SCAN, PBEsol, RPBE and optB86b-vdW put its value against pure Nb from 1.95 to 2.39 eV, a spread of 22% of r²SCAN's value.", "in r²SCAN": {"guest's nearest atoms' distances, Å": {"N": [2.21, 2.21, 2.21, 2.21, 2.57], "Nb": [2.82, 2.82, 2.82, 2.82]}, "guest's Bader charge, e": 0.73, "guest's Bader volume, Å³": 10.9, "guest's moment, μB": 3.1, "relaxation volume, Å³": -2.2, "those distances in the perfect crystal, Å": {"N": [2.2, 2.2, 2.2, 2.2, 2.23]}, "guest's distance from the site, Å": 0.31, "largest move of a host atom, Å": 0.03, "strain energy of the fixed cell, eV": 0.0, "atoms around the guest (x y z from it, Å)": "N 0.00 -2.17 0.41; N 0.00 2.17 0.41; N -2.17 0.00 0.41; N 2.17 0.00 0.41; N 0.00 0.00 2.57; Nb -2.21 0.00 -1.75; Nb 0.00 2.21 -1.75; Nb 0.00 -2.21 -1.75; Nb 2.21 0.00 -1.75; Nb -2.18 2.18 0.46; Nb -2.18 -2.18 0.46; Nb 2.18 -2.18 0.46; Nb 2.18 2.18 0.46; Nb -2.17 0.00 2.54; Nb 0.00 2.17 2.54; Nb 2.17 0.00 2.54; Nb 0.00 -2.17 2.54", "each Wyckoff site's energy over the lowest, with the quicker settings, eV": [["4c", 0.09], ["4e", 0.0]]}}, "on the N site": {"solution energy, eV": {"against pure N": {"r²SCAN": 6.04, "PBEsol": 5.57, "RPBE": 4.85, "optB86b-vdW": 5.49}, "Nb-rich (where N vacancies cost nothing)": {"r²SCAN": 3.52, "PBEsol": 2.86, "RPBE": 3.0, "optB86b-vdW": 2.81}, "N-rich (where Nb vacancies cost nothing)": {"r²SCAN": 5.69, "PBEsol": 5.57, "RPBE": 4.83, "optB86b-vdW": 5.49}}, "agreement": "r²SCAN, PBEsol, RPBE and optB86b-vdW put its value against pure N from 4.85 to 6.04 eV, a spread of 20% of r²SCAN's value.", "in r²SCAN": {"guest's nearest atoms' distances, Å": {"Nb": [2.28, 2.28, 2.28, 2.28, 2.28, 2.28]}, "guest's Bader charge, e": -1.53, "guest's Bader volume, Å³": 14.2, "guest's moment, μB": 0.0, "relaxation volume, Å³": 10.6, "those distances in the perfect crystal, Å": {"Nb": [2.15, 2.15, 2.2, 2.2, 2.2, 2.2]}, "guest's distance from the site, Å": 0.0, "largest move of a host atom, Å": 0.12, "strain energy of the fixed cell, eV": 0.08, "atoms around the guest (x y z from it, Å)": "Nb -2.28 0.00 -0.02; Nb 2.28 0.00 -0.02; Nb 0.00 -2.28 0.02; Nb 0.00 2.28 0.02; Nb 0.00 0.00 -2.28; Nb 0.00 0.00 2.28; N -2.24 0.00 2.19; N 2.24 0.00 2.19; N 0.00 2.24 -2.19; N 0.00 -2.24 -2.19; N 2.23 2.23 0.00; N 2.23 -2.23 0.00; N -2.23 2.23 0.00; N -2.23 -2.23 0.00", "each Wyckoff site's energy over the lowest, with the quicker settings, eV": [["2a", 0.36], ["4d", 0.0]]}}, "added, as an interstitial": {"solution energy, eV": {"r²SCAN": 3.63, "PBEsol": 2.94, "RPBE": 3.12, "optB86b-vdW": 2.89}, "agreement": "r²SCAN, PBEsol, RPBE and optB86b-vdW put it from 2.89 to 3.63 eV, a spread of 20% of r²SCAN's value.", "in r²SCAN": {"form": "The guest lies off the sites, 2.08 Å from the nearest.", "guest's nearest atoms' distances, Å": {"Nb": [2.2, 2.21, 2.33, 2.33, 2.33, 2.33]}, "guest's Bader charge, e": -1.16, "guest's Bader volume, Å³": 13.0, "guest's moment, μB": 0.0, "relaxation volume, Å³": 11.1, "atoms around the guest (x y z from it, Å)": "Nb 0.00 0.00 2.20; Nb 0.00 0.00 -2.21; Nb 0.00 -2.33 0.00; Nb 2.33 0.00 0.00; Nb 0.00 2.33 0.00; Nb -2.33 0.00 0.00; N -2.22 0.00 2.17; N 0.00 -2.22 2.17; N 0.00 2.22 -2.17; N 2.22 0.00 2.17; N 2.22 0.00 -2.17; N 0.00 2.22 2.17; N 0.00 -2.22 -2.17; N -2.22 0.00 -2.17; N 2.21 -2.21 0.00; N 2.21 2.21 0.00; N -2.22 -2.21 0.00; N -2.21 2.21 0.00", "strain energy of the fixed cell, eV": 0.09}}}, "compared": {"Nb-rich (where N vacancies cost nothing)": {"lowest of these sites": {"r²SCAN": "Nb site", "PBEsol": "Nb site", "RPBE": "Nb site", "optB86b-vdW": "Nb site"}, "each route's highest saddle over the guest on its lowest site, eV": {"as an interstitial": {"r²SCAN": 4.65, "PBEsol": 3.71, "RPBE": 4.02, "optB86b-vdW": 3.77}, "by Nb vacancies": {"r²SCAN": 4.97, "PBEsol": 5.35, "RPBE": 4.39, "optB86b-vdW": 5.12}}, "lowest of these routes": {"r²SCAN": "as an interstitial", "PBEsol": "as an interstitial", "RPBE": "as an interstitial", "optB86b-vdW": "as an interstitial"}}, "N-rich (where Nb vacancies cost nothing)": {"lowest of these sites": {"r²SCAN": "Nb site", "PBEsol": "Nb site", "RPBE": "Nb site", "optB86b-vdW": "Nb site"}, "each route's highest saddle over the guest on its lowest site, or in a pair with a vacancy where that lies lower, eV": {"as an interstitial": {"r²SCAN": 6.38, "PBEsol": 5.75, "RPBE": 5.45, "optB86b-vdW": 5.78}, "by Nb vacancies": {"r²SCAN": 3.44, "PBEsol": 3.32, "RPBE": 3.07, "optB86b-vdW": 3.11}}, "such a pair's depth under the lowest site, with its vacancy paid for and with no clusters, eV": {"on Nb sites": {"r²SCAN": 0.1, "PBEsol": -0.16, "RPBE": 0.05, "optB86b-vdW": -0.01}}, "lowest of these routes": {"r²SCAN": "by Nb vacancies", "PBEsol": "by Nb vacancies", "RPBE": "by Nb vacancies", "optB86b-vdW": "by Nb vacancies"}}}, "run_times": ["r²SCAN relaxation of the perfect supercell, in our DFT code (112 atoms): 61 s on 16 vCPUs (AMD EPYC).", "r²SCAN single points at the full cutoff, on the fine mesh with a search for lower electronic states, and on the coarse mesh, in our DFT code (112 atoms): 877 s on 16 vCPUs (AMD EPYC).", "single points in PBEsol, RPBE, optB86b-vdW, in our DFT code (112 atoms): 143 s on 8 vCPUs (AMD EPYC).", "relaxations of a reference crystal or molecule in each functional, in our DFT code, 8 runs (1 to 7 atoms): 7 to 106 s each on 8 vCPUs (AMD EPYC).", "a search for single sites' forms with the learned potential PET-OMat-S 1.0, which only proposes structures, 2 runs (112 atoms): 184 to 189 s each on 4 vCPUs (AMD EPYC).", "r²SCAN relaxations of one site, in our DFT code, 2 runs (112 atoms): 611 to 1,283 s each on 8 vCPUs (AMD EPYC 9755, Intel Xeon Platinum 8488C).", "r²SCAN single points at the full cutoff, on the fine mesh with a search for lower electronic states, and on the coarse mesh, in our DFT code, 5 runs (112 to 113 atoms): 28 to 50 s each on one H100.", "single points in PBEsol, RPBE, optB86b-vdW, in our DFT code, 3 runs (112 to 113 atoms): 11 to 24 s each on one H100.", "a search for forms and paths with the learned potential PET-OMat-S 1.0, which only proposes structures, 2 runs (113 atoms): 1,010 to 1,062 s each on 8 vCPUs (AMD EPYC, Intel Xeon).", "a stretch of the search for the lowest path, which is many r²SCAN relaxations and elastic bands, in our DFT code (113 atoms): 1,041 s on one H100."]}